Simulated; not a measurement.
{"formula": "Pb2SiO4", "space_group": "P-1", "property": "Seebeck coefficient against doping and temperature", "of": {"carriers": "holes"}, "method": {"name": "Boltzmann equation at a constant relaxation time, on HSE06's bands with spin–orbit coupling, as our own script fitted them to its levels and r²SCAN's", "program": "The DFT code and BoltzTraP2 26.3.1", "known_error": "In our only tests with gaps over 1 eV in r²SCAN, on three oxides and TiCoSb, whose gaps reach 2.2 eV, it fell short of all 14 measured coefficients, typically by a third. Our checks add no k-points between the lines that a note describes, so a value can occasionally be off by several times what they show, above all where many bands cross near an edge, as in a supercell."}, "notes": ["Each mass is that of one parabolic band with as many holes and the same conductivity or Seebeck coefficient.", "The values without an axis are for grains of all orientations side by side. In so low a symmetry the axes are the conductivity's principal ones, which are found anew at each doping and temperature.", "While one sign of carrier conducts, the coefficient depends on how the relaxation time changes with energy, and not on its length. The second set of values has scattering in proportion to the density of states, which in doped crystals missed measurements by more, nearly always falling short, and sometimes had the wrong sign.", "The highest power factor is sought among the dopings of 10¹⁷ to 10²¹ per cm³ that give the coefficient the carriers' own sign, and leave the Fermi level within 0.5 eV of the gap.", "Doping only moves the Fermi level in the static crystal's bands, which is crude at 10²¹ per cm³. Phonon drag and polarons are left out, and whether the crystal can be so doped or so heated isn't calculated.", "The remaining notes are on the crystal's structure and ground state.", "The gap in r²SCAN is typically 20 to 30% too narrow, by our tests.", "With spin–orbit coupling a gap in r²SCAN is usually too narrow, so it needn't be nearer the real one than the gap without."], "structure": {"cell": {"a": 7.189, "b": 7.227, "c": 9.975, "alpha": 88.61, "beta": 77.73, "gamma": 63.57}, "sites": [["Pb", "2i", 0.1536, 0.2644, 0.1899], ["Pb", "2i", 0.2352, 0.0058, 0.5365], ["Pb", "2i", 0.2572, 0.4954, 0.4831], ["Pb", "2i", 0.3166, 0.2055, 0.8144], ["Si", "2i", 0.2237, 0.7414, 0.1566], ["Si", "2i", 0.3479, 0.6879, 0.8356], ["O", "2i", 0.0145, 0.7272, 0.2443], ["O", "2i", 0.0999, 0.3121, 0.4149], ["O", "2i", 0.2114, 0.773, 0.9943], ["O", "2i", 0.2122, 0.6222, 0.7526], ["O", "2i", 0.2636, 0.9198, 0.2225], ["O", "2i", 0.3992, 0.1911, 0.5872], ["O", "2i", 0.4152, 0.8559, 0.7582], ["O", "2i", 0.432, 0.5187, 0.1575]], "relaxed_in": "r²SCAN", "starting_structure": "a calculated one from the Materials Cloud three-dimensional crystals database, as copied in the data set Massive Atomic Diversity"}, "values": {"net_doping_per_cm3": [1e+18, 1e+19, 1e+20, 1e+21], "seebeck_coefficient_microvolt_per_K": {"300 K": [575, 378, 193, 68], "600 K": [672, 474, 280, 100], "900 K": [713, 515, 318, 124]}, "seebeck_coefficient_with_scattering_by_density_of_states_microvolt_per_K": {"300 K": [519, 321, 131, 15], "600 K": [605, 407, 212, 55], "900 K": [660, 462, 266, 90]}, "seebeck_coefficient_by_axis_microvolt_per_K": {"best conducting": {"300 K": [567, 370, 185, 69], "600 K": [667, 469, 275, 97], "900 K": [707, 509, 311, 115]}, "second": {"300 K": [586, 388, 198, 77], "600 K": [672, 474, 278, 103], "900 K": [723, 524, 328, 146]}, "third": {"300 K": [593, 396, 211, 55], "600 K": [688, 490, 294, 104], "900 K": [720, 522, 323, 123]}}, "conductivity_over_relaxation_time_1e18_per_ohm_m_s": {"300 K": [0.018, 0.17, 1.7, 12], "600 K": [0.013, 0.13, 1.3, 9.9], "900 K": [0.01, 0.1, 1.0, 8.0]}, "conductivity_over_relaxation_time_by_axis_1e18_per_ohm_m_s": {"best conducting": {"300 K": [0.032, 0.32, 3.0, 21], "600 K": [0.023, 0.23, 2.2, 17], "900 K": [0.017, 0.17, 1.7, 13]}, "second": {"300 K": [0.011, 0.11, 1.1, 8.6], "600 K": [0.009, 0.09, 0.87, 6.7], "900 K": [0.007, 0.07, 0.68, 5.6]}, "third": {"300 K": [0.0091, 0.091, 0.92, 7.3], "600 K": [0.0081, 0.081, 0.8, 6.3], "900 K": [0.0066, 0.065, 0.64, 5.2]}}, "fermi_level_below_the_valence_band_top_eV": {"300 K": [-0.11, -0.05, 0.02, 0.14], "600 K": [-0.28, -0.16, -0.04, 0.12], "900 K": [-0.48, -0.3, -0.12, 0.09]}, "conductivity_mass_in_electron_masses": {"300 K": [1.6, 1.6, 1.7, 2.3], "600 K": [2.1, 2.1, 2.2, 2.8], "900 K": [2.7, 2.7, 2.8, 3.5]}, "seebeck_mass_in_electron_masses": {"300 K": [1.9, 1.9, 1.9, 2.3], "600 K": [2.0, 2.0, 2.0, 1.8], "900 K": [1.8, 1.8, 1.8, 1.6]}, "highest_power_factor_over_relaxation_time_1e10_W_per_m_K2_s": {"300 K": 7.4, "600 K": 14, "900 K": 15}, "doping_at_that_power_factor_per_cm3": {"300 K": 4e+20, "600 K": 4e+20, "900 K": 5e+20}, "seebeck_coefficient_at_that_power_factor_microvolt_per_K": {"300 K": 108, "600 K": 173, "900 K": 188}, "gap_of_these_bands_eV": 3.51}, "ground_state": {"method": "r²SCAN", "program": "dft", "energy_above_hull_meV_per_atom": 0, "magnetic_order": "none"}, "notes_on_the_results": {"notes": ["The bands are r²SCAN's, corrected by a fit to HSE06's own levels at 37 k-points. Near the edges the fit misses a point that is left out of it by about 3 meV, on average.", "The bands have a gap of 3.51 eV, against a gap of 2.89 eV in r²SCAN with spin–orbit coupling.", "Within 0.3 eV of their top, the valence bands have maxima at the zone-boundary point k = (0.5, 0.5, 0.5) (one valley) and at Γ (one valley, 0.11 eV lower). Here k is in the reciprocal axes of the conventional cell. Valleys with a barrier of under 15 meV between them count as one. Where two bands cross, the interpolation can make the crossing look like a valley.", "The sums count the calculated bands' states within 1.2 eV of the band edges, with BoltzTraP2's limit on the Fermi function's argument (fd._FD_XMAX) set to 60. For the second set, our script finds the mean squared velocity at each energy in bins of 0.005 meV, on up to eight randomly shifted k-meshes.", "BoltzTraP2 interpolated the bands from 806 k-points that symmetry leaves distinct, and misses further points near the edges by about 1 meV. The crystal's lattice planes lie up to 9.7 Å apart, so each k-point near a band edge was put on a line of 12 across the zone, at right angles to those planes. As a check, the sums were repeated with lines of half as many, and with a Fourier series that is smoother from one line to the next, each time with other random shifts. That changes the given tables of Seebeck coefficients and conductivities by 1% or less, with a coefficient's size taken as at least 86 μV/K and at most 500."]}, "run_times": {"this_property": ["r²SCAN+SOC single point with band energies, 8 runs (28 atoms, 24 k-points): from 31 s (bands at 7 k-points) to 2.1 min (bands at 68 k-points) on 16 vCPUs (Intel Xeon), summing to 11 min.", "Gaussian-process model of a hybrid's correction to the bands, 3 runs: 1 to 2 s each on 4 vCPUs (AMD EPYC), summing to 5 s.", "HSE06+SOC single point with band energies, 5 runs (28 atoms, 12 k-points, bands at 6 k-points, light settings): 2.4 to 3.1 min each on 32 vCPUs (Intel Xeon), summing to 14 min.", "r²SCAN+SOC single point with band energies, 8 runs (28 atoms, 24 k-points): from 70 s to 3.0 min (both of those: bands at 65 k-points) on 16 vCPUs (Intel Xeon), summing to 15 min.", "BoltzTraP2, band interpolation and Boltzmann transport, 3 runs (28 atoms, 11 bands): from 11 s (491 irreducible k-points) to 15 s (806 irreducible k-points) on 4 vCPUs (AMD EPYC), summing to 39 s.", "BoltzTraP2, band interpolation and search for valleys (28 atoms, 11 bands, 293 irreducible k-points): 4 s on 4 vCPUs (AMD EPYC).", "Together these used 14 vCPU-hours."]}}